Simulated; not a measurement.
{"formula": "Au2GeS3", "space_group": "Cmc2_1", "property": "orbital make-up of the electronic states", "method": {"name": "r²SCAN+rVV10, with Löwdin's projections of the states", "program": "our DFT code", "known_error": "In our tests on 61 crystals, our DFT code and VASP agreed within 0.05 eV on a centre and 1 point on a share nine times in ten, but another choice of orbitals often changes a share by 10 to 60% of itself, and typically moves a centre by 0.1 eV, or by 0.3 for an early metal's d and 0.7 for a metal's p."}, "notes": ["Our DFT code projects the states on free atoms' orbitals, made orthogonal by Löwdin's method, and our own script averages over energy, so counts and shares are approximate.", "A shell's centre is the mean energy of the middle 80% of its filled states, over all its element's atoms, and its marks are the means around their 10% and 90% points. Its count includes its share of the bonds, so a formally empty shell has one too.", "Energies are from the valence-band top, and states are counted down to −12 eV, or −17 for Ge 4s, Ge 4p and S 3p. A shell may have gaps between its marks, so its centre is a mean and needn't be a level. Weight in a distant band can pull a mark far out, and the centre too.", "The shares of the highest filled and the lowest empty state are means over any states that are degenerate with them. Those within 0.3 eV can differ, since a flatter band nearby can outweigh that state.", "The rest of the states lies in shells that aren't named, such as most elements' outer s, or in no orbital, as between the atoms. Most metals' empty p shells aren't projected on, so their neighbours' counts and shares take in part of that weight.", "These states are calculated without spin–orbit coupling, which would split Au 5d."], "caution": "The crystal's structure or ground state is in some doubt; see the notes after the results.", "structure": {"cell": {"a": 11.521, "b": 7.906, "c": 6.072}, "sites": [["Au", "8b", 0.138, 0.0065, 0], ["Ge", "4a", 0, 0.3608, 0.334], ["S", "4a", 0, 0.376, 0.707], ["S", "8b", 0.1629, 0.2192, 0.2584]], "relaxed_in": "r²SCAN+rVV10", "starting_structure": "a calculated one from the Alexandria database"}, "values": {"filled_shells": {"Au 5d": {"electrons_per_atom": 9.6, "centre_eV": -3.44, "lower_mark_eV": -5.5, "upper_mark_eV": -1.9}, "Ge 4s": {"electrons_per_atom": 1.2, "centre_eV": -11.03, "lower_mark_eV": -15.5, "upper_mark_eV": -6.1}, "Ge 4p": {"electrons_per_atom": 2.2, "centre_eV": null, "lower_mark_eV": null, "upper_mark_eV": -2.8}, "S 3p": {"electrons_per_atom": 4.5, "centre_eV": -3.87, "lower_mark_eV": -7.2, "upper_mark_eV": -1.5}}, "shares_within_0.3_eV_of_the_valence_band_top_percent": {"Au 5d": 46, "S 3p": 36, "the rest": 18}, "shares_within_0.3_eV_of_the_conduction_band_bottom_percent": {"S 3p": 40, "Ge 4s": 20, "Ge 4p": 7, "Au 5d": 3, "the rest": 30}, "shares_of_the_highest_filled_state_percent": {"Au 5d": 46, "S 3p": 36, "the rest": 17}, "shares_of_the_lowest_empty_state_percent": {"S 3p": 38, "Ge 4s": 18, "Ge 4p": 5, "Au 5d": 2, "the rest": 37}}, "ground_state": {"method": "r²SCAN+rVV10", "program": "our DFT code", "energy_above_hull_meV_per_atom": 49, "magnetic_order": "none"}, "notes_on_the_results": {"notes": ["Part of Ge 4p lies far down, among the s bands, which pull its lower mark down to −14.1 eV, and can pull its centre too, which comes out at −7.25 eV, so neither is given as a value.", "The remaining notes are on the crystal's structure and ground state.", "Learned potentials relaxed some other structures of this formula and put them higher, and DFT didn't calculate them, so one may still be lower.", "At its size, the gap in r²SCAN+rVV10 is typically 20 to 40% too narrow, by our tests, and can be under half the real one."]}, "run_times": {"this_property": ["Our DFT code, r²SCAN+rVV10 single point with density of states (12 atoms, 4×4×4 k-mesh, 9×9×9 k-mesh for the density of states): 76 s on 16 vCPUs (Intel Xeon)."]}}